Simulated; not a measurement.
{"series": "Wet etching by HF, with no further water molecules: Si–CH₃, with OH or F on the centre", "what_changes": "the number of F groups on the centre", "about": "These values are gathered from the members' own records, and the series may have further members that aren't given here. A pair of members is compared in the methods that have both. The methods disagree on it if two put it in opposite orders, each by more than any stated margin, and it's otherwise too close to tell if one is within that margin. Signs are counted likewise. A percentage is null where the mean size is within the margin. Agreement between methods doesn't show that they're right.", "quantities": [{"quantity": "the free-energy barrier at 25 °C, in kJ/mol, as the largest rise from the separate reactants, their complex or an intermediate", "methods_and_checks": ["Each cluster is a free molecule, whose name gives the bond that breaks after a dash, or as atoms 1 and 2 of its SMILES, and one step's rate isn't a film's etch rate. The functionals' values are def2-TZVPD single points by PySCF 2.15.1, in SMD water unless another continuum is named, on B3LYP-D4's structures, which a learned potential proposed, and with B3LYP-D4's vibrations. Any CCSD(T) is Psi4 1.11's DLPNO, with MP2's correction to the basis limit and ωB97M-V's solvation. The separate reactants are the cluster alone, and the etchant with its waters, each at 1 mol/L but for water, which is pure. Every method's barrier is along the path whose top is the lowest found by ωB97M-V, though it may start from a minimum beside that path, and every method's highest free energy is on that same path, which needn't be the lowest by the other methods. These calculations missed their check against measurements. ωB97M-V's barriers are 13 kJ/mol (17%) off on average for molecules in water, and order 49 of 53 clearly different pairs rightly, but its differences are about as far off as the measured ones are large. Against films' etch rates it's 27 kJ/mol (30%) off for Si, Ge and their compounds, and 44 (54%) too low for metals' oxides. It orders only 24 of 35 clear pairs of films rightly, and wrongly makes nitride faster than silica in dilute HF, and Ge slower than Si in H₂O₂."], "members": [{"member": "Si(OH)₃–CH₃", "note": "Associative.", "ωB97M-V": 158.1, "PBE0-D3(BJ)": 152.4, "r²SCAN-D4": 140.5, "LC-ωPBE-D3(BJ)": 159.8, "CCSD(T)": 167.0, "ωB97M-V in C-PCM": 163.4}, {"member": "SiF₃–CH₃", "note": "Direct.", "ωB97M-V": 168.4, "PBE0-D3(BJ)": 163.3, "r²SCAN-D4": 150.3, "LC-ωPBE-D3(BJ)": 165.3, "CCSD(T)": 182.8, "ωB97M-V in C-PCM": 177.4}], "agreement": {"margin": 4.0, "all methods": {"on_each_member's_sign": {"agree": 2, "disagree": 0}, "on_each_pair's_order": {"agree": 1, "disagree": 0}}, "PBE0-D3(BJ) against ωB97M-V": {"on_each_member's_sign": {"agree": 2, "disagree": 0}, "on_each_pair's_order": {"agree": 1, "disagree": 0}, "mean_difference": -5.4, "mean_absolute_difference_as_percent_of_the_mean_size": 3.3, "mean_absolute_difference_in_changes_between_members_as_percent_of_their_mean_size": 5.8}, "r²SCAN-D4 against ωB97M-V": {"on_each_member's_sign": {"agree": 2, "disagree": 0}, "on_each_pair's_order": {"agree": 1, "disagree": 0}, "mean_difference": -17.8, "mean_absolute_difference_as_percent_of_the_mean_size": 10.9, "mean_absolute_difference_in_changes_between_members_as_percent_of_their_mean_size": 4.9}, "LC-ωPBE-D3(BJ) against ωB97M-V": {"on_each_member's_sign": {"agree": 2, "disagree": 0}, "on_each_pair's_order": {"agree": 1, "disagree": 0}, "mean_difference": -0.7, "mean_absolute_difference_as_percent_of_the_mean_size": 1.5, "mean_absolute_difference_in_changes_between_members_as_percent_of_their_mean_size": 46.6}, "CCSD(T) against ωB97M-V": {"on_each_member's_sign": {"agree": 2, "disagree": 0}, "on_each_pair's_order": {"agree": 1, "disagree": 0}, "mean_difference": 11.7, "mean_absolute_difference_as_percent_of_the_mean_size": 7.1, "mean_absolute_difference_in_changes_between_members_as_percent_of_their_mean_size": 53.4}, "ωB97M-V in C-PCM against ωB97M-V": {"on_each_member's_sign": {"agree": 2, "disagree": 0}, "on_each_pair's_order": {"agree": 1, "disagree": 0}, "mean_difference": 7.15, "mean_absolute_difference_as_percent_of_the_mean_size": 4.4, "mean_absolute_difference_in_changes_between_members_as_percent_of_their_mean_size": 35.9}}}, {"quantity": "the path's highest free energy above the separate reactants at 25 °C, in kJ/mol", "methods_and_checks": ["Each cluster is a free molecule, whose name gives the bond that breaks after a dash, or as atoms 1 and 2 of its SMILES, and one step's rate isn't a film's etch rate. The functionals' values are def2-TZVPD single points by PySCF 2.15.1, in SMD water unless another continuum is named, on B3LYP-D4's structures, which a learned potential proposed, and with B3LYP-D4's vibrations. Any CCSD(T) is Psi4 1.11's DLPNO, with MP2's correction to the basis limit and ωB97M-V's solvation. The separate reactants are the cluster alone, and the etchant with its waters, each at 1 mol/L but for water, which is pure. Every method's barrier is along the path whose top is the lowest found by ωB97M-V, though it may start from a minimum beside that path, and every method's highest free energy is on that same path, which needn't be the lowest by the other methods. These calculations missed their check against measurements. ωB97M-V's barriers are 13 kJ/mol (17%) off on average for molecules in water, and order 49 of 53 clearly different pairs rightly, but its differences are about as far off as the measured ones are large. Against films' etch rates it's 27 kJ/mol (30%) off for Si, Ge and their compounds, and 44 (54%) too low for metals' oxides. It orders only 24 of 35 clear pairs of films rightly, and wrongly makes nitride faster than silica in dilute HF, and Ge slower than Si in H₂O₂."], "members": [{"member": "Si(OH)₃–CH₃", "ωB97M-V": 158.1, "PBE0-D3(BJ)": 152.4, "r²SCAN-D4": 140.2, "LC-ωPBE-D3(BJ)": 159.8, "CCSD(T)": 167.0, "ωB97M-V in C-PCM": 163.4}, {"member": "SiF₃–CH₃", "ωB97M-V": 168.4, "PBE0-D3(BJ)": 163.3, "r²SCAN-D4": 150.3, "LC-ωPBE-D3(BJ)": 165.3, "CCSD(T)": 182.8, "ωB97M-V in C-PCM": 177.4}], "agreement": {"margin": 4.0, "all methods": {"on_each_member's_sign": {"agree": 2, "disagree": 0}, "on_each_pair's_order": {"agree": 1, "disagree": 0}}, "PBE0-D3(BJ) against ωB97M-V": {"on_each_member's_sign": {"agree": 2, "disagree": 0}, "on_each_pair's_order": {"agree": 1, "disagree": 0}, "mean_difference": -5.4, "mean_absolute_difference_as_percent_of_the_mean_size": 3.3, "mean_absolute_difference_in_changes_between_members_as_percent_of_their_mean_size": 5.8}, "r²SCAN-D4 against ωB97M-V": {"on_each_member's_sign": {"agree": 2, "disagree": 0}, "on_each_pair's_order": {"agree": 1, "disagree": 0}, "mean_difference": -18.0, "mean_absolute_difference_as_percent_of_the_mean_size": 11.0, "mean_absolute_difference_in_changes_between_members_as_percent_of_their_mean_size": 1.9}, "LC-ωPBE-D3(BJ) against ωB97M-V": {"on_each_member's_sign": {"agree": 2, "disagree": 0}, "on_each_pair's_order": {"agree": 1, "disagree": 0}, "mean_difference": -0.7, "mean_absolute_difference_as_percent_of_the_mean_size": 1.5, "mean_absolute_difference_in_changes_between_members_as_percent_of_their_mean_size": 46.6}, "CCSD(T) against ωB97M-V": {"on_each_member's_sign": {"agree": 2, "disagree": 0}, "on_each_pair's_order": {"agree": 1, "disagree": 0}, "mean_difference": 11.7, "mean_absolute_difference_as_percent_of_the_mean_size": 7.1, "mean_absolute_difference_in_changes_between_members_as_percent_of_their_mean_size": 53.4}, "ωB97M-V in C-PCM against ωB97M-V": {"on_each_member's_sign": {"agree": 2, "disagree": 0}, "on_each_pair's_order": {"agree": 1, "disagree": 0}, "mean_difference": 7.15, "mean_absolute_difference_as_percent_of_the_mean_size": 4.4, "mean_absolute_difference_in_changes_between_members_as_percent_of_their_mean_size": 35.9}}}, {"quantity": "the free energy of the whole reaction with the neutral reagent, between separate molecules with no explicit water at 25 °C, in kJ/mol", "methods_and_checks": ["Each cluster is a free molecule, whose name gives the bond that breaks after a dash, or as atoms 1 and 2 of its SMILES, and one step's rate isn't a film's etch rate. The functionals' values are def2-TZVPD single points by PySCF 2.15.1, in SMD water unless another continuum is named, on B3LYP-D4's structures, which a learned potential proposed, and with B3LYP-D4's vibrations. Any CCSD(T) is Psi4 1.11's DLPNO, with MP2's correction to the basis limit and ωB97M-V's solvation. The separate reactants are the cluster alone, and the etchant with its waters, each at 1 mol/L but for water, which is pure.", "Against eight measured equilibria, ωB97M-V's net reactions are 28 kJ/mol (109%) too favourable for the four in which HF replaces a borate's OH, and 6 (47%) off on average for the rest.", "Against the NBS tables (Wagman et al., J. Phys. Chem. Ref. Data 11, Suppl. 2, 1982), ωB97M-V in SMD hydrates a lone HF 14 kJ/mol (43%) too weakly, and a water 4 kJ/mol (16%) too strongly, which by itself makes the side with HF too high."], "members": [{"member": "Si(OH)₃–CH₃", "ωB97M-V": -133.4, "PBE0-D3(BJ)": -126.5, "r²SCAN-D4": -139.9, "LC-ωPBE-D3(BJ)": -127.5, "CCSD(T)": -135.2, "ωB97M-V in C-PCM": -139.3}, {"member": "SiF₃–CH₃", "ωB97M-V": -93.1, "PBE0-D3(BJ)": -87.0, "r²SCAN-D4": -101.4, "LC-ωPBE-D3(BJ)": -85.7, "CCSD(T)": -99.3, "ωB97M-V in C-PCM": -100.1}], "agreement": {"margin": 4.0, "all methods": {"on_each_member's_sign": {"agree": 2, "disagree": 0}, "on_each_pair's_order": {"agree": 1, "disagree": 0}}, "PBE0-D3(BJ) against ωB97M-V": {"on_each_member's_sign": {"agree": 2, "disagree": 0}, "on_each_pair's_order": {"agree": 1, "disagree": 0}, "mean_difference": 6.5, "mean_absolute_difference_as_percent_of_the_mean_size": 5.7, "mean_absolute_difference_in_changes_between_members_as_percent_of_their_mean_size": 2.0}, "r²SCAN-D4 against ωB97M-V": {"on_each_member's_sign": {"agree": 2, "disagree": 0}, "on_each_pair's_order": {"agree": 1, "disagree": 0}, "mean_difference": -7.4, "mean_absolute_difference_as_percent_of_the_mean_size": 6.5, "mean_absolute_difference_in_changes_between_members_as_percent_of_their_mean_size": 4.5}, "LC-ωPBE-D3(BJ) against ωB97M-V": {"on_each_member's_sign": {"agree": 2, "disagree": 0}, "on_each_pair's_order": {"agree": 1, "disagree": 0}, "mean_difference": 6.65, "mean_absolute_difference_as_percent_of_the_mean_size": 5.9, "mean_absolute_difference_in_changes_between_members_as_percent_of_their_mean_size": 3.7}, "CCSD(T) against ωB97M-V": {"on_each_member's_sign": {"agree": 2, "disagree": 0}, "on_each_pair's_order": {"agree": 1, "disagree": 0}, "mean_difference": -4.0, "mean_absolute_difference_as_percent_of_the_mean_size": 3.5, "mean_absolute_difference_in_changes_between_members_as_percent_of_their_mean_size": 10.9}, "ωB97M-V in C-PCM against ωB97M-V": {"on_each_member's_sign": {"agree": 2, "disagree": 0}, "on_each_pair's_order": {"agree": 1, "disagree": 0}, "mean_difference": -6.45, "mean_absolute_difference_as_percent_of_the_mean_size": 5.7, "mean_absolute_difference_in_changes_between_members_as_percent_of_their_mean_size": 2.7}}}]}